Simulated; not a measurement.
{"material": "amorphous Sb₁₀Se₉₀", "family": "infrared chalcogenide glasses", "design": {"base": "Se", "second": "Sb", "second_percent": 10, "third": null, "third_percent": 0, "fourth": null, "fourth_percent": 0}, "nominal_atomic_percent": {"Sb": 10.0, "Se": 90.0}, "method": "One cell of this glass. A learned potential (a NEP) made a melt of about 100 atoms at 1400 K. The DFT code then cooled it on r²SCAN+rVV10's own forces, from 1200 to 300 K at 14 K/ps under 0.3 GPa, at Γ, with large-core PAW datasets, a cutoff of 300 eV, a smearing of 0.15 eV, steps of 10 fs and a loose convergence of the electrons. It then relaxed the atoms and the volume at 0 K, with its usual datasets. One cell's values scatter about the glass's. The load was chosen to bring six trial glasses near their measured densities when a learned potential cooled them. So fast a quench leaves more disorder than a real glass has, and the composition may really crystallise or unmix. The DFT code calculated the cells in r²SCAN+rVV10 at Γ, without spin. A cell counts as relaxed if no force is over 0.15 eV/Å. A learned potential proposes how the ions follow a strain or a field, and directions in which it slides are pinned. That can leave one cell's modulus a fifth too high. The moduli are Voigt's averages, an upper bound. Neighbours are counted within 0.4 Å of the sum of their covalent radii but not across four-membered rings, and their means are over the atoms. The mean bond length averages each kind of bond's median. The formation energy is from the elements' crystals, in the same build and at the same cutoff but on their own k-meshes, with no correction. The electrons' responses are plain r²SCAN's. ε∞ and the Born charges are by perturbation theory, on a shifted 2×2×2 mesh. The spectrum is the DFT code's, of independent electrons on a 2×2×2 mesh, with the empty bands raised by HSE06's shift. Tauc's line is fitted where α is 100,000 to 400,000 per cm. The index is at 1550 nm, from that spectrum alone. The index leaves out the defects' absorption, below the Tauc gap or under 0.25 eV in r²SCAN. From that cut up to the foot of the range of Tauc's fit, or to 0.2 eV above the cut if that is higher, ε₂ is capped by a curve of Tauc's form, (1 − cut/E)², which is scaled to meet the spectrum there, so that ε₂ falls to zero with no step. That shape is a choice. The cut, and the share of ε₂ that the cap keeps, are the whole glass's. A nearly gapless cell's index can be a fifth from the others'. In plain r²SCAN this cell's gap is 1.35 eV at Γ, but 1.25 eV on the spectrum's mesh, so a gap at Γ overstates its band gap.", "check_against_measurements": "None of these values has been checked against measurements.", "atoms_in_the_cell": {"Sb": 10, "Se": 90}, "density_g_per_cm3": 4.432, "youngs_modulus_gpa": null, "mean_coordination": 2.12, "mean_bond_length_angstrom": 2.431, "formation_energy_ev_per_atom": 0.025, "static_dielectric_constant": 9.773, "refractive_index": 2.749, "tauc_gap_ev": null, "bulk_modulus_gpa": null, "shear_modulus_gpa": null, "electronic_dielectric_constant": 7.765, "hse06_gap_between_levels_at_gamma_ev": 1.861, "failures": [], "structure_relaxed_by_dft": {"cubic_cell_side_angstrom": 14.611, "positions_angstrom": {"Sb": [[1.131, 11.416, 8.428], [3.582, 9.281, 10.728], [10.397, 0.061, 12.753], [12.849, 13.517, 8.037], [0.178, 5.875, 9.971], [5.711, 7.193, 6.64], [11.498, 3.919, 10.472], [12.847, 6.211, 13.855], [5.179, 13.268, 6.848], [6.179, 3.632, 8.155]], "Se": [[2.621, 2.831, 13.461], [11.121, 7.166, 1.011], [1.765, 12.216, 10.852], [6.543, 6.706, 2.722], [14.177, 8.098, 7.327], [8.15, 13.774, 4.363], [12.233, 13.147, 11.755], [3.507, 13.636, 10.123], [7.444, 13.357, 10.601], [7.392, 12.242, 6.006], [2.459, 0.959, 6.366], [6.084, 13.895, 0.166], [12.914, 8.248, 12.22], [1.559, 8.823, 8.612], [8.296, 4.344, 9.576], [4.19, 2.499, 5.789], [7.949, 2.333, 0.884], [9.12, 12.527, 13.532], [13.731, 12.673, 3.891], [3.8, 8.591, 14.427], [7.05, 5.003, 6.147], [11.817, 6.304, 9.292], [6.827, 8.934, 1.782], [14.113, 4.649, 3.415], [0.271, 3.003, 4.942], [8.19, 8.878, 5.342], [10.119, 9.059, 0.044], [1.493, 8.848, 3.137], [9.758, 0.93, 1.775], [3.44, 5.898, 7.149], [3.985, 10.884, 14.1], [8.511, 7.581, 8.902], [6.417, 11.995, 1.541], [2.547, 14.58, 1.472], [0.02, 5.804, 7.335], [3.408, 9.847, 6.119], [3.746, 12.969, 4.712], [8.504, 12.31, 2.567], [14.058, 3.469, 10.554], [10.066, 4.086, 3.216], [10.972, 4.771, 12.837], [2.694, 5.524, 1.739], [4.839, 7.477, 4.12], [0.366, 10.654, 0.109], [13.262, 11.129, 8.977], [5.203, 7.225, 10.397], [12.509, 9.339, 3.943], [2.193, 4.98, 12.678], [11.386, 13.197, 4.274], [8.885, 4.479, 1.206], [5.14, 3.527, 14.504], [4.831, 0.758, 1.467], [2.192, 8.295, 12.701], [11.447, 2.474, 2.144], [2.82, 1.25, 10.157], [8.779, 2.243, 5.632], [13.512, 2.039, 14.464], [13.959, 14.432, 2.437], [11.019, 7.856, 10.891], [11.679, 7.583, 5.259], [7.174, 8.562, 10.565], [4.443, 4.059, 2.142], [13.11, 1.525, 5.332], [4.8, 10.819, 7.804], [8.747, 11.612, 11.395], [0.748, 4.116, 1.494], [9.138, 9.321, 7.414], [10.316, 13.114, 7.85], [1.695, 11.002, 1.955], [10.345, 3.702, 6.601], [13.997, 8.224, 2.465], [2.717, 5.023, 10.343], [12.924, 13.579, 0.337], [12.117, 2.324, 7.31], [9.568, 7.113, 4.399], [7.845, 8.537, 14.338], [1.863, 14.126, 13.939], [9.15, 0.384, 10.412], [3.217, 4.556, 5.236], [5.288, 10.73, 12.113], [0.525, 1.383, 12.998], [7.414, 1.415, 7.357], [12.79, 11.314, 0.769], [5.363, 5.511, 13.239], [10.879, 11.715, 6.005], [7.915, 3.412, 11.704], [13.078, 0.183, 10.31], [1.384, 1.678, 8.304], [4.428, 10.76, 4.199], [7.71, 5.399, 12.963]]}}, "notes_on_the_results": {"why_null": "Values of tauc_gap_ev that aren't known to be sound are left out. Values of youngs_modulus_gpa, bulk_modulus_gpa and shear_modulus_gpa that aren't known to be sound are left out."}, "run_times": ["melt and quench on a learned NEP in LAMMPS, and an anneal on PET-MAD-S 1.6, of which only 4 hot melts are used here, 6 runs (100 atoms): 789 to 1,122 s each on 4 vCPUs (AMD EPYC).", "r²SCAN+rVV10 dynamics in the DFT code, for one of a quench's four stages, 16 runs (100 atoms): 2,061 to 9,216 s each on 16 vCPUs (AMD EPYC, Intel Xeon).", "r²SCAN+rVV10 relaxation, 4 runs (100 atoms): 189 to 287 s each on 8 vCPUs (AMD EPYC).", "r²SCAN+rVV10 elastic constants in the DFT code, with the ions' moves proposed by the learned potential PET-MAD-S 1.6, 4 runs (100 atoms): 233 to 407 s each on 16 vCPUs (Intel Xeon).", "r²SCAN optical spectrum and HSE06 levels in the DFT code, 4 runs (100 atoms): 127 to 459 s each on 16 vCPUs (AMD EPYC, Intel Xeon).", "r²SCAN response to a field in the DFT code, 4 runs (100 atoms): 600 to 1,947 s each on 16 vCPUs (AMD EPYC, Intel Xeon).", "r²SCAN+rVV10 force constants in the DFT code, along moves proposed by the learned potential PET-MAD-S 1.6, 4 runs (100 atoms): 145 to 215 s each on 16 vCPUs (AMD EPYC, Intel Xeon)."]}